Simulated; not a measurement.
{"formula": "Nb2O5", "space_group": "C2/m", "property": "point defect", "of": {"defect": "interstitial Nb"}, "method": {"name": "r²SCAN supercell at one k-point, searched from several starting structures in PBEsol, corrected for its size, and set against HSE06's band edges, with the energies of the states that are stable or nearly so from a larger supercell of 140 atoms", "program": "VASP 6.6.1, with our DFT code for the band edges and the permittivity, and pydefect 0.10.1 for the correction", "known_error": "This sort of defect wasn't checked systematically, but donors' levels deeper than 0.1 eV were 0.4 eV from measured ones on average, and anion vacancies' 0.6 eV; formation energies were 0.5 eV off for Schottky and Frenkel pairs, nearly all in halides, and a like calculation of neutral oxygen vacancies was 0.8 eV off; those tests had no larger supercell."}, "notes": ["Charges from +5 to +1 were calculated, in a supercell of 63 atoms whose images lie 9.5 Å apart. There, at one mean-value k-point, away from Γ, VASP relaxed 21 defect structures with PBEsol, and then, with r²SCAN, the best at each charge that the defect held. A relaxation stops, often at its first step in the second functional, once it is predicted to gain under 4 meV more in the first or 8 meV in the second, and that gain is counted. One that runs out of steps may have up to 50 meV left. The size correction (after Kumagai and Oba) uses a static permittivity of 12 to 27 by axis.", "The remaining notes are on the crystal's structure and ground state.", "The gap in r²SCAN is typically 20 to 30% too narrow, by our tests."], "caution": "Some of these results are doubtful; see the notes after them.", "structure": {"cell": {"a": 12.895, "b": 3.824, "c": 3.983, "beta": 90.7}, "sites": [["Nb", "4i", 0.1463, 0, 0.0664], ["O", "2a", 0, 0, 0], ["O", "4i", 0.1487, 0, 0.512], ["O", "4i", 0.3152, 0, 0.996]], "relaxed_in": "r²SCAN", "starting_structure": "a calculated one from the Materials Project"}, "values": {"host_band_gap_eV": 3.72, "further_charges_may_be_stable": true, "growth_for_these_energies": {"favours_the_defect": "most", "chemical_potentials_from_elements_at_0_K_eV": {"Nb": -2.98}, "in_equilibrium_with": ["solid Nb₁₂O₂₉ from the Materials Project"]}, "opposite_growth": {"chemical_potentials_from_elements_at_0_K_eV": {"Nb": -7.33}, "in_equilibrium_with": ["O₂ gas at 1000 K and 1 bar"], "adds_to_formation_energy_eV": 4.36}, "unpaired_electrons": {"+5": 0, "+4": 1, "+3": 0, "+1": 0}}, "ground_state": {"method": "r²SCAN", "program": "our DFT code", "energy_above_hull_meV_per_atom": 8, "magnetic_order": "none"}, "notes_on_the_results": {"notes": ["Aligned by the mean electrostatic potential, HSE06's valence-band top lies 0.70 eV below r²SCAN's, and its conduction-band bottom 0.34 eV above r²SCAN's, whose gap is 2.69 eV with the supercell's settings. Unless it is said below, a deep level stays put while those edges move, so its depth changes by that edge's shift.", "With r²SCAN, VASP also relaxed the states that are stable or nearly so in a larger supercell, of 140 atoms whose images lie 12.9 Å apart, and corrected them likewise. That changed their energies by +0.52 eV at +5, +0.44 eV at +4, +0.43 eV at +3, +0.41 eV at +2 and +0.16 eV at +1. The results include those changes, while the structures, the relaxation that follows a capture and any other state's energy are the first cell's. Counting from the valence-band top, the first cell alone gave (+5/+4) at 2.69 eV; (+4/+3) at 2.96 eV; (+3/+1) at 3.26 eV; (+1/0) not settled. A still larger cell might move (+3/+1) and the formation energy by up to as much again, either way.", "The level (+3/+1) takes more than one electron at once (negative U), and there the charge +2 lies 0.39 eV higher. It isn't known whether the defect can turn negative.", "At a charge of +3, it has 6 O at 1.99 to 2.25 Å, and 2 O atoms have moved 1.0 Å towards it. At a charge of +4, with one unpaired electron and 68% of the atoms' spin on one Nb, it has 6 O at 2.05 to 2.13 Å, and 2 O atoms have moved 1.0 Å towards it. At a charge of +1, it has 5 O at 1.99 to 2.19 Å. At a charge of +5, it has 6 O at 1.98 to 2.08 Å, and 3 O atoms have moved 0.8 to 1.0 Å towards it.", "From its element at 0 K, whatever else that would form, it costs 2.98 eV less.", "At a charge of +4 the defect can capture a hole from the valence-band top, which frees 2.61 eV. The atoms then move, by 7.7 amu^½ Å in mass-weighted distance, and give 1.06 eV to phonons, so the emission peaks at 1.55 eV. Of that relaxation, 0.63 eV is the correction for the cell's size, mostly for the ions' polarisation beyond it. The motion and its forces are only those within the cell. By the forces that set off that motion, the phonons' mean energy is 81 meV, and so the Huang–Rhys factor is 13. That makes the band 0.69 eV wide at half its height in the cold, and 0.72 eV at 300 K. The two states' parabolas cross 0.57 eV up, which is the classical barrier to capture without light. Any error in HSE06's gap passes into these energies. Stiff modes rule the phonons' mean energy, and far softer ones the atoms' motion, so that Huang–Rhys factor can't be trusted. The hole is taken from its band's edge, though by this method it first traps itself in this crystal, by 0.53 eV, which would lower the zero-phonon line by as much. In our tests in GaN, this method's emission peaks were 0.15 to 0.9 eV too low.", "Where Nb has a partly filled d or f shell, its levels are less sure, since r²SCAN misplaces such a shell. At a charge of +5 the correction for the cell's size is 2.4 eV. It takes the charge as a point, and hasn't been tested here at so high a charge, so what rests on that state is less sure than usual.", "These further numbers aren't settled. With a calculated band mass of 0.68 free-electron masses, a hydrogen-like model would bind the electron at a charge of 0 by roughly 0.022 eV.", "No charge more negative than +1 was calculated. The defect may rearrange again to take more carriers, so which of those are stable isn't known.", "These numbers aren't settled, and are only for information. With the Fermi level at the valence-band top, the formation energy came out at 3.86 eV or less at a charge of 0. A bound isn't a run's energy, but that of the next charge with a weakly bound carrier added.", "O₂ is taken as no richer than at 1000 K and 1 bar, and all else is at 0 K. With the Fermi level less than 2.33 eV above the valence-band top its energy is below zero, so it would form until it had pushed the Fermi level back.", "The size correction reaches 2.4 eV in the first supercell, so the energy at a charge of +5 and +4 is less sure. Each charge's spin was chosen in PBEsol, at a k-point that splits degenerate levels, so a higher one may be the true one. Only its likeliest places were calculated, so a lower one may have been missed. Only the nearest neighbours are listed, so longer bonds may be left out. In such a compound of Nb, HSE06's gap may be too wide as well as too narrow, and the levels' depths err with it. The edges' error also passes into the formation energies of charged states, and of those with a shallow or localised carrier.", "The remaining notes are on the crystal's structure and ground state.", "The crystal lies 8 meV per atom above another structure of this formula, a measured one (COD 1528678) in space group C2/c."]}, "run_times": {"this_property": ["Our DFT code, r²SCAN single point (7 atoms, 100 k-points): 2 s on 4 vCPUs (AMD EPYC 9R45).", "Our DFT code, HSE06 single point with band energies (7 atoms, 100 k-points, bands at 3 k-points): 19 s on 16 vCPUs (AMD EPYC).", "Our DFT code, r²SCAN single point with band energies (7 atoms, 192 k-points, bands at 4 k-points): 5 s on 4 vCPUs (Intel Xeon Platinum 8488C).", "Our DFT code, r²SCAN DFPT Γ-point phonons, permittivity and Born charges with their ground state (7 atoms, 100 k-points, further k-points of its own for the field's response): 43 s on 4 vCPUs (Intel Xeon 6975P-C).", "pydefect, finite-size charge corrections, 33 runs: 2 to 3 s each on 4 vCPUs (AMD EPYC), summing to 80 s.", "Its runs, timed or not, include those on the perfect crystal, and any on an element, but not those behind its hull of competing phases."]}}